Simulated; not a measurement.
{"property": "XPS core-level shifts at a defect", "host": "rock-salt MgO", "formula": "MgO", "space_group": "Fm-3m", "defect": "Al on a site of Mg next to F on a site of O", "symbol": "Al_Mg–F_O(0)", "charge": 0, "series": ["Core-level shifts of Al in rock-salt MgO", "Core-level shifts of F in rock-salt MgO", "Core-level shifts of the host's atoms around a guest on a site of Mg next to F on a site of O in rock-salt MgO"], "method": "Every value is calculated by DFT, and not measured, in the plane-wave PAW program VASP 6.6.1. The cell has 160 sites, on a lattice from r²SCAN in our DFT code, with one mean-value k-point, a cutoff of 410 eV and the PAW files Al_GW, F, Mg_GW and O. The start is the lowest state of this charge in an earlier search of many sites, shapes and spins, in r²SCAN and HSE06. Its relaxation is in the meta-GGA r²SCAN, as a closed shell. That state's bonds, charges and core levels are used to choose at most three atoms, within 5.5 Å of the defect. On that structure, r²SCAN, the screened hybrid HSE06 and the GGA PBEsol give each one's binding energy as the difference of two total energies (ΔSCF), without and with a whole core hole. Its electron leaves the cell, the valence electrons relax, and the atoms and the other core electrons are held. The hole has no spin, and there is no spin–orbit coupling. Such an energy holds a constant of the PAW file, so only its shift is given, from a reference in the same supercell. Our own code aligns each cell with the perfect one by its far atoms' core levels, and takes out the potential of a charged defect's images, as Kumagai and Oba's point charges (Phys. Rev. B 89, 195205) in the crystal's calculated static permittivity. Bader charges are from critic2, with the smooth valence density summed in the whole density's basins, so they can differ from all-electron ones. The warm-ups start from neutral atoms' density, which in a charged cell draws a harmless warning from VASP's mixer (BRMIX).", "definitions": "A positive shift is to a higher binding energy. It's that between two peaks of one sample, with one Fermi level, in the limit of few defects. A defect that moves the Fermi level also moves all the peaks together, which isn't counted. A charged defect's own potential is counted, with no screening by free carriers or by a nearby defect of the other sign. The initial-state part is from the Kohn–Sham core level in the ground state, and the screening part is the rest, which is negative where the electrons screen the hole better than at the reference. The final state is the one that an SCF with a closed shell reached, and there are no satellites, widths or intensities. Few atoms lie beside a dilute defect, so a shift doesn't show that its peak could be seen. A small v is a vacancy.", "lab_check": "This method missed its lab check, whose mark was a mean miss of 25%. On 36 shifts of a host's atom with one or two known bonds changed, r²SCAN's mean miss was 0.63 eV, or 56% of the measured shifts' mean size (59% in HSE06 and 52% in PBEsol). Of the 34 that were measured at 0.3 eV or more, it gave 33 the right sign and 1 almost no shift, but it gave the smaller shift of Si–H in silicon the wrong sign. All are lines of O, C, Si, Ge or As, so no metal's line was checked, and none was measured at a lone defect in a bulk crystal. They are of the same bond at a surface, at an interface or in a film, where its strain, screening and charge differ. Our shift was too large in 13 of the 14 where our defect was charged (mostly O–H), and too small in 15 of the 22 where it was neutral. On 6 shifts between two forms of a guest, mostly in heavily doped or implanted samples, r²SCAN's mean miss was 2.55 eV (89%), with every sign right. Most of that miss is from two shifts in SiO₂ between forms of opposite charge, which it made about 2.5 times too large.", "known_error": "In our tests in r²SCAN, a cell about twice as large moved 35 shifts at 16 charged defects by a mean 0.02 eV (1.5% of their mean size) and at most 0.08, and 12 shifts at 6 neutral ones by a mean 0.04 eV (6%) and at most 0.15, at a deep defect in silicon. A cutoff of 600 eV with harder PAW files for the light elements moved 20 shifts by a mean 0.01 eV (0.7%). Like atoms' core levels in the perfect cells differ by up to 0.04 eV, and mostly by under 0.01, so a shift of under 0.1 eV means little. Searching 61 defects again, with three times the random moves, found a lower state at 7 of their 183 stable charges (4%).", "notes": ["In our tests on a few gas molecules, the frozen core of this PAW file for Al put two Al 2p shifts a mean 0.15 eV (12%) off all-electron ΔSCF's in PySCF."], "lines": [{"line": "Al 2p", "atom": "Al1", "which": "the defect's own Al", "neighbours_in_r²SCAN": "5 O at 1.92 to 2.22 Å", "Bader_charge_in_r²SCAN_e": 1.33, "against": "the line of Al_Mg(+1) in the same crystal", "shift_eV": {"r²SCAN": -2.53, "HSE06": -2.4, "PBEsol": -2.11}, "agreement_between_methods": "The three methods agree on the sign. They span 0.42 eV, or 18% of their mean size.", "parts_in_r²SCAN_eV": {"initial_state": -1.77, "screening": -0.76}, "alignment_and_images_included_in_r²SCAN_eV": -0.34, "reference_sites_in_r²SCAN": [{"neighbours": "6 O at 1.97 Å", "Bader_charge_e": 2.5}]}, {"line": "F 1s", "atom": "F2", "which": "the defect's own F", "neighbours_in_r²SCAN": "5 Mg at 1.81 to 2.36 Å", "Bader_charge_in_r²SCAN_e": -0.99, "against": "the line of F_O(+1) in the same crystal", "shift_eV": {"r²SCAN": -2.4, "HSE06": -2.37, "PBEsol": -2.13}, "agreement_between_methods": "The three methods agree on the sign. They span 0.27 eV, or 12% of their mean size.", "parts_in_r²SCAN_eV": {"initial_state": -2.28, "screening": -0.12}, "alignment_and_images_included_in_r²SCAN_eV": -0.34, "reference_sites_in_r²SCAN": [{"neighbours": "6 Mg at 2.21 Å", "Bader_charge_e": -0.94}]}, {"line": "O 1s", "atom": "O4", "which": "the O whose bonds the defect changes most, or one of several such, which is on or near a site of its own, 1.9 Å from the nearest part of the defect", "neighbours_in_r²SCAN": "1 Al at 1.92 Å and 5 Mg at 2.14 to 2.24 Å", "Bader_charge_in_r²SCAN_e": -1.7, "against": "the line of O in the perfect crystal", "shift_eV": {"r²SCAN": 0.45, "HSE06": 0.44, "PBEsol": 0.43}, "agreement_between_methods": "The three methods agree on the sign. They span 0.02 eV, or 5% of their mean size.", "parts_in_r²SCAN_eV": {"initial_state": 0.62, "screening": -0.17}, "alignment_and_images_included_in_r²SCAN_eV": 0.04, "reference_sites_in_r²SCAN": [{"neighbours": "6 Mg at 2.10 Å", "Bader_charge_e": -1.67}]}], "structure_in_r²SCAN": {"shape": "One Al lies on a 6-fold site of Mg, with 5 O at 1.92 to 2.22 Å. One F lies 0.62 Å from a 6-fold site of O, with 5 Mg at 1.81 to 2.36 Å. Those two atoms are 2.75 Å apart.", "largest_force_eV_per_Å": 0.02, "triplet_above_the_closed_shell_at_this_structure_and_k_point_eV": 1.96, "nearest_and_most_shifted_atoms": {"columns": "atom, x, y and z (Å from the defect's middle), Bader charge (e), and initial-state shift (eV; Al 2p, F 1s, Mg 2p and O 1s) from its own site in the perfect crystal, or for one of the defect's own atoms from its reference", "rows": ["Al1 -1.365 0.111 -0.126 +1.33 -1.77", "F2 1.365 -0.110 0.127 -0.99 -2.28", "Mg3 3.161 0.052 -0.054 +1.65 -0.24", "O4 -3.280 0.064 -0.070 -1.70 +0.62", "Mg5 0.773 0.051 2.067 +1.67 +0.26", "Mg6 0.775 -2.060 -0.052 +1.67 +0.27", "O7 -1.438 0.056 -2.248 -1.72 -0.05", "O8 -1.433 2.246 -0.058 -1.72 -0.06", "O9 -1.376 -2.092 -0.059 -1.71 +0.01", "O10 -1.373 0.056 2.093 -1.71 +0.00", "Mg11 0.737 2.140 -0.060 +1.66 +0.28", "Mg12 0.738 0.059 -2.146 +1.66 +0.27", "O13 2.975 0.056 2.092 -1.66 -0.21", "O14 2.973 -2.086 -0.058 -1.66 -0.20", "O15 2.925 2.147 -0.055 -1.67 -0.03", "O16 2.927 0.054 -2.149 -1.67 -0.02", "Mg17 -5.520 0.056 -0.066 +1.67 +0.27"]}, "references": {"Al_Mg(+1)": "One Al lies on a 6-fold site of Mg, with 6 O at 1.97 Å.", "F_O(+1)": "One F lies on a 6-fold site of O, with 6 Mg at 2.21 Å."}, "primitive_cell_Å": ["2.1019 -2.1019 0.0000", "-2.1019 0.0000 -2.1019", "2.1019 2.1019 0.0000"], "supercell_matrix": [[1, 4, 5], [-1, -2, 3], [3, -2, -1]], "nearest_image_Å": 12.6}, "run_times": ["r²SCAN relaxation in VASP, with core levels and a triplet's single point, 3 runs (160 atoms): 283 to 404 s each on 16 vCPUs (AMD EPYC, Intel Xeon).", "r²SCAN relaxation of the perfect cell in VASP, with core levels and Bader charges (160 atoms): 262 s on 16 vCPUs (AMD EPYC).", "r²SCAN single point in VASP, and its Bader charges in critic2, 4 runs (160 atoms): 206 to 300 s each on 16 vCPUs (AMD EPYC, Intel Xeon).", "r²SCAN single points without a core hole and with each, in VASP, from a semilocal warm-up, 4 runs (160 atoms): 268 to 618 s each on 16 vCPUs (AMD EPYC).", "HSE06 single point without a core hole, in VASP, from a semilocal warm-up, 4 runs (160 atoms): 462 to 586 s each on 16 vCPUs (AMD EPYC, Intel Xeon).", "HSE06 single point with a core hole, in VASP, from a semilocal warm-up, 6 runs (160 atoms): 419 to 730 s each on 16 vCPUs (AMD EPYC, Intel Xeon).", "PBEsol single points without a core hole and with each, in VASP, from a semilocal warm-up, 4 runs (160 atoms): 106 to 399 s each on 16 vCPUs (AMD EPYC).", "PBEsol single point without a core hole, in VASP, from a semilocal warm-up (160 atoms): 59 s on 16 vCPUs (AMD EPYC)."]}